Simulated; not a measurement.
{"formula": "CrO2F2", "space_group": "P2_1/c", "property": "surface energy and band edges", "of": {"face": "(1 0 0)", "termination": "F, with F at 0.61 Å and Cr at 0.84 Å beneath it as cut"}, "method": {"name": "r²SCAN+rVV10 on a slab, with HSE06 for the band edges that are marked so", "program": "dft", "known_error": "In our tests on ten faces, ionisation energies were on average 0.4 eV off in HSE06 and 0.8 in r²SCAN, and up to 1.1 and 1.7 too low (MgO), and seven faces' affinities 0.3 and 0.4 eV off on average, and up to 0.9 and 1.2; the surface energy is untested."}, "notes": ["The slab has no spin, so any moment that Cr would take up at the face is left out.", "Layers, chains or molecules can stay where the learned potential left them, with forces under the limit, so the outer atoms' moves are unsure.", "The cut breaks 18.7 Cr–F (2.16 to 2.38 Å) bonds per nm², for the two new faces together.", "The slab is bare and stoichiometric. A learned potential (PET-OMat) chose its cut and starting positions, from which r²SCAN+rVV10 relaxed it, with its middle held. A reconstruction may have been missed.", "The remaining notes are on the crystal's structure and ground state.", "In a chromate or an alkali metal's vanadate, the gap in r²SCAN+rVV10 can be too wide, as four were by 15 to 23% in our tests."], "caution": "The crystal's structure or ground state is in some doubt; see the notes after the results.", "values": {"surface_energy_J_per_m2": 0.14, "ionisation_energy_eV": 8.92, "electron_affinity_eV": 6.05, "ionisation_energy_hse06_eV": 9.92, "electron_affinity_hse06_eV": 5.71, "gap_at_face_eV": 2.87, "tensile_surface_stress_averaged_over_directions_N_per_m": 0.3, "outer_atoms_move_out_from_slab_middle_A": {"F": 0.34}}, "structure": {"cell": {"a": 5.717, "b": 4.853, "c": 8.823, "beta": 93.06}, "sites": [["Cr", "4e", 0.1924, 0.0574, 0.3749], ["O", "4e", 0.305, 0.1755, 0.9409], ["O", "4e", 0.3969, 0.6126, 0.8134], ["F", "4e", 0.0457, 0.1759, 0.2056], ["F", "4e", 0.1527, 0.6398, 0.0474]], "relaxed_in": "r²SCAN+rVV10", "starting_structure": "a measured one from the Crystallography Open Database", "slab": {"atoms": 60, "thickness_A": 17.1, "surface_cell": {"a": 4.85, "b": 8.82, "gamma": 90.0}}}, "ground_state": {"method": "r²SCAN+rVV10", "program": "dft", "energy_above_hull_meV_per_atom": 115, "magnetic_order": "none"}, "notes_on_the_results": {"notes": ["Another cut of this face gives 0.14 J/m².", "The remaining notes are on the crystal's structure and ground state.", "Started from a learned potential's guess instead, DFT relaxes the crystal into another form, with space group P2_1/c and 13.88 Å³ per atom, which is 10 meV per atom lower, and which the energy above the hull doesn't count."]}, "run_times": {"this_property": ["The learned potential PET-OMat, first guess at the structure, which DFT may not use (20 atoms): 15 s on 4 vCPUs (Intel Xeon).", "The learned potential PET-OMat, screening and relaxations of candidate slabs, 4 runs: from 3.0 min (at most 128 atoms, 1 face) to 15 min (at most 128 atoms, 14 faces) on 16 vCPUs (AMD EPYC), summing to 32 min.", "r²SCAN+rVV10 relaxation in a fixed cell, 10 runs (cell with vacuum): from 21 s (40 atoms, 8 k-points, 5 steps) to 66 s (100 atoms, 8 k-points, 6 steps) on 16 vCPUs (AMD EPYC), summing to 6.3 min.", "r²SCAN+rVV10 single point, 14 runs: from 6 s (20 atoms, 75 k-points) to 39 s (100 atoms, 10 k-points, cell with vacuum) on 16 vCPUs (AMD EPYC), summing to 4.3 min.", "r²SCAN+rVV10 single point, 4 runs: from 10 s (20 atoms, 60 k-points) to 23 s (40 atoms, 6 k-points, cell with vacuum) on 4 vCPUs (AMD EPYC), summing to 64 s.", "r²SCAN+rVV10 single point with band energies, 5 runs (cell with vacuum): from 32 s (60 atoms, 15 k-points, bands at 22 k-points) to 79 s (100 atoms, 10 k-points, bands at 22 k-points) on 16 vCPUs (AMD EPYC), summing to 4.2 min.", "r²SCAN+rVV10 single point with band energies, 2 runs (20 atoms, bands at 1 k-point): 10 s (32 k-points) and 12 s (48 k-points) on 4 vCPUs (AMD EPYC).", "HSE06 single point with band energies (20 atoms, 48 k-points, bands at 3 k-points): 26 s on 16 vCPUs (AMD EPYC).", "HSE06 single point, 5 runs (cell with vacuum): from 35 s (40 atoms, 6 k-points) to 1.9 min (60 atoms, 6 k-points) on 16 vCPUs (AMD EPYC), summing to 4.4 min.", "Together these used 14 vCPU-hours.", "These runs were for 5 cuts of its faces together."]}}